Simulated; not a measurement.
{"formula": "Mg2Al2Te2Se3", "space_group": "P-3m1", "property": "Seebeck coefficient against doping and temperature", "of": {"carriers": "electrons"}, "method": {"name": "Boltzmann equation at a constant relaxation time, on HSE06's bands with spin–orbit coupling, as our own script fitted them to its levels and r²SCAN's", "program": "The DFT code and BoltzTraP2 26.3.1", "known_error": "In our only tests with gaps over 1 eV in r²SCAN, on three oxides and TiCoSb, whose gaps reach 2.2 eV, it fell short of all 14 measured coefficients, typically by a third. Our checks add no k-points between the lines that a note describes, so a value can occasionally be off by several times what they show, above all where many bands cross near an edge, as in a supercell."}, "notes": ["Each mass is that of one parabolic band with as many electrons and the same conductivity or Seebeck coefficient.", "The values without an axis are for grains of all orientations side by side.", "While one sign of carrier conducts, the coefficient depends on how the relaxation time changes with energy, and not on its length. The second set of values has scattering in proportion to the density of states, which in doped crystals missed measurements by more, nearly always falling short, and sometimes had the wrong sign.", "The highest power factor is sought among the dopings of 10¹⁷ to 10²¹ per cm³ that give the coefficient the carriers' own sign, and leave the Fermi level within 0.5 eV of the gap.", "Doping only moves the Fermi level in the static crystal's bands, which is crude at 10²¹ per cm³. Phonon drag and polarons are left out, and whether the crystal can be so doped or so heated isn't calculated.", "The remaining notes are on the crystal's structure and ground state.", "The gap in r²SCAN+rVV10 is typically 20 to 30% too narrow, by our tests.", "With spin–orbit coupling a gap in r²SCAN+rVV10 is usually too narrow, so it needn't be nearer the real one than the gap without."], "values": {"net_doping_per_cm3": [1e+18, 1e+19, 1e+20, 1e+21], "seebeck_coefficient_microvolt_per_K": {"300 K": [-494, -300, -138, -36], "600 K": [-599, -402, -214, -68], "900 K": [-654, -456, -263, -99]}, "seebeck_coefficient_with_scattering_by_density_of_states_microvolt_per_K": {"300 K": [-422, -230, -85, -17], "600 K": [-536, -340, -164, -38], "900 K": [-598, -400, -212, -58]}, "seebeck_coefficient_by_axis_microvolt_per_K": {"a": {"300 K": [-502, -308, -144, -36], "600 K": [-605, -408, -218, -68], "900 K": [-658, -460, -265, -98]}, "c": {"300 K": [-440, -243, -60, -31], "600 K": [-521, -324, -139, -72], "900 K": [-591, -394, -210, -124]}}, "conductivity_over_relaxation_time_1e18_per_ohm_m_s": {"300 K": [0.079, 0.78, 7.2, 64], "600 K": [0.071, 0.71, 6.9, 63], "900 K": [0.068, 0.68, 6.7, 62]}, "conductivity_over_relaxation_time_by_axis_1e18_per_ohm_m_s": {"a": {"300 K": [0.1, 1.0, 10, 93], "600 K": [0.099, 0.99, 9.8, 92], "900 K": [0.096, 0.96, 9.6, 89]}, "c": {"300 K": [0.031, 0.29, 1.7, 5.9], "600 K": [0.016, 0.15, 1.1, 5.6], "900 K": [0.011, 0.11, 0.9, 6.0]}}, "fermi_level_above_the_conduction_band_bottom_eV": {"300 K": [-0.08, -0.02, 0.07, 0.31], "600 K": [-0.22, -0.1, 0.03, 0.3], "900 K": [-0.39, -0.21, -0.02, 0.28]}, "conductivity_mass_in_electron_masses": {"300 K": [0.36, 0.36, 0.39, 0.44], "600 K": [0.39, 0.4, 0.41, 0.45], "900 K": [0.42, 0.42, 0.42, 0.46]}, "seebeck_mass_in_electron_masses": {"300 K": [1.0, 1.0, 1.2, 1.2], "600 K": [1.1, 1.1, 1.2, 1.2], "900 K": [1.2, 1.2, 1.2, 1.2]}, "highest_power_factor_over_relaxation_time_1e10_W_per_m_K2_s": {"300 K": 14, "600 K": 36, "900 K": 64}, "doping_at_that_power_factor_per_cm3": {"300 K": 1e+20, "600 K": 3e+20, "900 K": 5e+20}, "seebeck_coefficient_at_that_power_factor_microvolt_per_K": {"300 K": -122, "600 K": -141, "900 K": -138}, "gap_of_these_bands_eV": 2.43}, "structure": {"cell": {"a": 4.038, "c": 16.566}, "sites": [["Mg", "2d", "1/3", "2/3", 0.0943], ["Al", "2d", "1/3", "2/3", 0.6854], ["Te", "2d", "1/3", "2/3", 0.3907], ["Se", "1a", 0, 0, 0], ["Se", "2d", "1/3", "2/3", 0.8241]], "relaxed_in": "r²SCAN+rVV10", "starting_structure": "a calculated one, made by putting other elements into a structure from the Materials Project or the Crystallography Open Database and relaxing it with the learned potential PET-OMat"}, "ground_state": {"method": "r²SCAN+rVV10", "program": "dft", "energy_above_hull_meV_per_atom": 3, "magnetic_order": "none"}, "notes_on_the_results": {"notes": ["The bands are r²SCAN's, corrected by a fit to HSE06's own levels at 38 k-points. Near the edges the fit misses a point that is left out of it by about 2 meV, on average.", "The bands have a gap of 2.43 eV, against a gap of 2.08 eV in r²SCAN with spin–orbit coupling.", "The sums count the calculated bands' states within 1.2 eV of the band edges, with BoltzTraP2's limit on the Fermi function's argument (fd._FD_XMAX) set to 60. For the second set, our script finds the mean squared velocity at each energy in bins of 0.005 meV, on up to eight randomly shifted k-meshes.", "BoltzTraP2 interpolated the bands from 1,541 k-points that symmetry leaves distinct, and misses further points near the edges by about 1 meV. The crystal's lattice planes lie up to 16.6 Å apart, so each k-point near a band edge was put on a line of 16 across the zone, at right angles to those planes. As a check, the sums were repeated with lines of half as many, and with a Fourier series that is smoother from one line to the next, each time with other random shifts. That changes the given tables of Seebeck coefficients and conductivities by 1% or less, with a coefficient's size taken as at least 86 μV/K and at most 500."]}, "run_times": {"this_property": ["r²SCAN single point, 2 runs (9 atoms): 10 s (225 k-points) and 18 s (72 k-points) on 4 vCPUs (Intel Xeon).", "r²SCAN single point with band energies, 2 runs (9 atoms, 72 k-points): 10 s (bands at 11 k-points) and 12 s (bands at 60 k-points) on 4 vCPUs (Intel Xeon 6975P-C).", "r²SCAN+SOC single point with band energies, 5 runs (9 atoms, 72 k-points): from 8 s (bands at 4 k-points) to 26 s (bands at 116 k-points) on 16 vCPUs (AMD EPYC), summing to 88 s.", "r²SCAN+SOC single point with band energies (9 atoms, 72 k-points, bands at 3 k-points): 22 s on 4 vCPUs (AMD EPYC).", "Gaussian-process model of a hybrid's correction to the bands, 3 runs: 1 to 2 s each on 4 vCPUs (AMD EPYC), summing to 5 s.", "HSE06+SOC single point with band energies, 2 runs (9 atoms, 16 k-points, light settings): 2.8 min (bands at 15 k-points) and 3.3 min (bands at 19 k-points) on 16 vCPUs (AMD EPYC).", "r²SCAN+SOC single point with band energies, 10 runs (9 atoms, 72 k-points): from 54 s to 79 s (both of those: bands at 130 k-points) on 16 vCPUs (Intel Xeon), summing to 11 min.", "BoltzTraP2, band interpolation and Boltzmann transport, 3 runs (9 atoms, 14 bands): from 23 s (777 irreducible k-points) to 77 s (1,541 irreducible k-points) on 4 vCPUs (AMD EPYC), summing to 2.4 min.", "Together these used 5.2 vCPU-hours."]}}